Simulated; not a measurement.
{"material": "amorphous SiO₂/largely crystalline HfO₂ with an oxide layer of 50% Ag and 50% Sn", "family": "dipole layers between amorphous silica and largely crystalline hafnia", "design": {"dopant": "Ag", "codopant": "Sn", "share": 50}, "added_cations_1e14_per_cm2": {"Ag": 3.63, "Sn": 3.63}, "method": "Learned potentials made this structure. NEP89 quenched the two films, and PET-MAD relaxed them, and then, with every mass set to 25 u, melted the middle of the stack at 5000 K, held it at 3200 K for 4.5 ps, cooled it to 1400 K in 9 ps and then to 100 K, and relaxed it. r²SCAN at 500 eV (PAW, Γ point, dipole correction) then relaxed it for up to 12 steps, towards 0.12 eV/Å. Atoms tagged 0 stayed where the potentials put them, and those tagged 2 moved as one body. The undoped stacks' and crystalline oxides' values were calculated beforehand in the DFT code, with the same PAW files. A threshold shift is the vacuum step of a blank, which is the same stack with a layer of HfO₂, less this stack's.", "check_against_measurements": "This method missed its check: for six elements, differences between mean shifts were 0.32 V off, where 0.25 was allowed and predicting no change gives 0.44. That supports a large change's direction, and not its size. The other quantities are unchecked. No measured shift was compared for Ag. No measured shift was compared for Sn.", "limits": "There is no silicon channel, gate metal or fixed charge, and the layer was put at the interface by hand. The potentials have no explicit long-range electrostatics. PET-MAD's energies favour large dipoles more than r²SCAN's do, so it probably exaggerates differences between layers. The slab's free faces can set its gap. The melt's height is fixed by an assumed volume for each oxide, which the added thickness mostly repeats.", "note": "This is one small glass. Its step scatters from glass to glass by 0.6 to 1.2 V, depending on the layer, so only the mean of many is a prediction. A state's shares are as the DFT code divides it among the atoms, and another division would give other shares.", "zero_of_the_shifts": "The blank only adds HfO₂ to HfO₂, which should shift nothing, yet its vacuum step lies 0.26 ± 0.05 V from that of the stack with no layer, for an unknown cause. So the zero of these shifts is unsure by about that much, and those from the blank were mostly more negative than the measured ones.", "threshold_shift_of_all_cells_V": {"mean": -0.548, "standard_error": 0.089, "cells": 108, "mean_from_the_stack_with_no_layer": -0.274}, "left_out_of_the_mean_because": "the gap was under 0.2 eV", "r2SCAN": {"vacuum_step_hafnia_less_silica_eV": -0.706, "slab_gap_eV": 0.056, "highest_filled_state_shares": {"Si": 0.02, "O": 0.45, "Hf": 0.01, "Ag": 0.48, "Sn": 0.04}, "lowest_empty_state_shares": {"Si": 0.02, "O": 0.49, "Hf": 0.01, "Ag": 0.35, "Sn": 0.13}, "threshold_shift_V": -1.696, "largest_force_left_eV_per_angstrom": 0.332, "dopants": {"Ag": {"effective_coordination_number": 2.45, "oxygen_bond_angstrom": 2.191, "share_of_its_oxygens_on_Si": 0.8, "share_of_its_oxygens_on_Hf": 0.2}, "Sn": {"effective_coordination_number": 4.83, "oxygen_bond_angstrom": 2.037, "share_of_its_oxygens_on_Si": 0.63, "share_of_its_oxygens_on_Hf": 0.37}}, "Si_O_Si_bridges": 39, "oxygens_on_one_Si": 18, "O_O_bonds": 0}, "structure_from_the_learned_potentials": {"cell_angstrom": [10.5, 10.5, 29.0], "elements": "Si O O O O O Si Si Si O O Si O O O O Si O Si O O Si Si O O O Si O O Si O O Si Si O Si O Si O O Si Si Si O O O O O Si O O O O O O O O O Si O O O Si O Si O Si O O O Si O Hf Hf Hf O O O O O O O O O O O O Hf Hf Hf O O Hf Hf Hf O Hf Hf O Hf Hf O O O O O Hf O O O Hf Hf O Hf O O O Hf O Hf O O O O O O O O Hf O O O O O O Hf Hf Hf O Hf O O O O Ag O O O Sn O Ag O Sn O Ag O Ag O O O Sn Sn", "tags": "111000101110100101011000000101000111100011001001010100101011011010010101222211222112211111121122212121211122111121112212211112222212212122211122111111111111111111", "positions_angstrom": [[10.153, 6.616, 10.862], [9.208, 5.699, 9.889], [4.393, 10.434, 10.051], [1.648, 9.165, 5.676], [3.771, 7.743, 5.298], [7.476, 1.032, 5.939], [0.64, 5.852, 15.613], [8.667, 5.42, 8.352], [6.375, 8.373, 11.616], [7.43, 4.095, 15.4], [1.302, 0.835, 14.127], [5.131, 8.196, 6.085], [8.315, 4.564, 12.761], [7.151, 5.95, 8.232], [3.136, 3.356, 7.241], [7.491, 6.494, 14.189], [9.757, 3.975, 6.329], [7.467, 3.628, 9.833], [4.71, 3.02, 7.213], [4.754, 8.567, 11.809], [2.036, 4.439, 9.315], [0.182, 9.459, 6.292], [2.316, 7.725, 5.994], [6.136, 0.165, 7.961], [9.752, 8.157, 5.954], [8.655, 4.036, 7.518], [6.038, 0.501, 6.401], [2.261, 9.441, 11.053], [9.465, 2.635, 5.524], [2.494, 5.574, 10.437], [4.958, 1.707, 6.275], [1.26, 6.576, 5.575], [10.224, 6.617, 6.139], [3.788, 9.851, 11.471], [7.882, 1.953, 17.973], [6.15, 2.763, 10.058], [6.817, 6.788, 11.627], [5.891, 5.716, 7.243], [1.317, 1.88, 8.542], [0.708, 3.971, 7.046], [5.934, 10.444, 9.548], [6.511, 5.37, 14.916], [0.189, 0.71, 8.701], [9.818, 6.382, 7.711], [9.498, 2.094, 13.388], [0.458, 9.828, 7.867], [9.933, 0.17, 5.576], [6.692, 1.186, 10.219], [9.016, 1.282, 6.292], [3.466, 5.015, 11.536], [6.062, 6.858, 6.069], [0.058, 0.24, 10.245], [9.345, 1.273, 7.913], [4.539, 5.926, 8.134], [3.188, 6.984, 9.88], [2.402, 7.455, 7.604], [9.351, 6.851, 12.228], [9.585, 5.311, 5.401], [0.648, 9.433, 11.109], [5.414, 3.052, 11.455], [4.741, 8.423, 7.655], [7.306, 9.241, 12.54], [10.296, 1.25, 14.56], [5.104, 2.772, 8.757], [7.944, 6.162, 12.663], [5.697, 9.625, 5.578], [1.774, 3.389, 8.112], [10.489, 8.141, 10.267], [5.662, 4.224, 6.643], [5.408, 4.957, 13.827], [3.788, 7.325, 8.411], [6.589, 8.987, 10.007], [4.333, 4.577, 23.262], [7.833, 9.829, 23.281], [6.082, 1.912, 22.166], [7.833, 0.797, 21.888], [0.473, 4.662, 14.459], [7.804, 10.027, 17.539], [6.084, 8.535, 23.65], [4.334, 3.324, 21.678], [7.836, 8.579, 21.695], [9.801, 4.501, 19.394], [0.786, 7.087, 18.24], [6.08, 5.724, 23.695], [6.079, 0.478, 23.702], [9.902, 2.254, 15.806], [6.102, 2.548, 20.077], [2.69, 6.157, 18.25], [4.286, 8.817, 19.512], [6.042, 6.348, 18.133], [2.636, 7.335, 20.031], [4.333, 0.796, 21.88], [9.351, 6.151, 18.374], [0.76, 3.163, 19.602], [4.332, 9.831, 23.278], [0.832, 0.798, 21.881], [0.832, 4.578, 23.268], [7.951, 3.222, 19.503], [4.335, 8.576, 21.694], [5.977, 0.623, 17.641], [7.831, 4.576, 23.266], [4.18, 10.058, 17.843], [2.582, 0.481, 23.698], [2.49, 9.854, 19.71], [2.744, 1.465, 16.211], [2.27, 4.446, 19.209], [2.584, 7.167, 22.175], [9.579, 3.285, 23.641], [9.571, 9.932, 19.429], [4.522, 2.056, 18.064], [4.24, 3.3, 19.531], [0.784, 8.734, 19.461], [9.586, 8.537, 23.651], [7.807, 8.895, 19.449], [9.542, 2.097, 20.15], [0.654, 1.887, 18.103], [7.833, 6.052, 21.882], [9.582, 1.915, 22.17], [0.439, 7.303, 14.959], [9.584, 7.168, 22.176], [2.584, 5.725, 23.696], [6.074, 10.009, 19.468], [2.715, 9.159, 14.945], [9.509, 7.439, 20.054], [2.598, 2.026, 19.969], [2.584, 3.285, 23.633], [0.828, 3.325, 21.684], [9.584, 0.48, 23.702], [2.583, 1.914, 22.164], [7.832, 3.325, 21.681], [1.082, 5.964, 11.13], [9.582, 5.725, 23.696], [0.834, 6.05, 21.882], [6.052, 7.464, 19.999], [0.833, 8.575, 21.694], [3.536, 0.392, 14.743], [0.833, 9.832, 23.277], [6.083, 7.167, 22.174], [6.081, 3.283, 23.635], [2.515, 0.76, 18.092], [0.895, 9.931, 17.666], [7.476, 4.988, 18.657], [4.334, 6.05, 21.877], [2.583, 8.537, 23.648], [6.598, 10.072, 14.252], [5.4, 0.479, 15.684], [2.061, 5.602, 16.382], [9.838, 5.521, 16.551], [9.146, 3.8, 14.527], [5.889, 6.055, 16.216], [2.457, 3.354, 14.939], [0.161, 9.343, 12.615], [4.209, 3.747, 12.837], [7.825, 7.468, 18.013], [8.567, 8.558, 9.065], [4.255, 7.466, 18.0], [8.651, 2.702, 11.386], [3.814, 0.374, 12.713], [9.789, 10.307, 15.245], [4.606, 5.028, 18.67], [0.802, 9.146, 14.487], [9.559, 0.619, 17.608]]}, "structure_after_r2SCAN": {"cell_angstrom": [10.5, 10.5, 29.0], "elements": "Si O O O O O Si Si Si O O Si O O O O Si O Si O O Si Si O O O Si O O Si O O Si Si O Si O Si O O Si Si Si O O O O O Si O O O O O O O O O Si O O O Si O Si O Si O O O Si O Hf Hf Hf O O O O O O O O O O O O Hf Hf Hf O O Hf Hf Hf O Hf Hf O Hf Hf O O O O O Hf O O O Hf Hf O Hf O O O Hf O Hf O O O O O O O O Hf O O O O O O Hf Hf Hf O Hf O O O O Ag O O O Sn O Ag O Sn O Ag O Ag O O O Sn Sn", "tags": "111000101110100101011000000101000111100011001001010100101011011010010101222211222112211111121122212121211122111121112212211112222212212122211122111111111111111111", "positions_angstrom": [[10.112, 6.635, 10.815], [9.217, 5.631, 9.884], [4.385, 10.616, 10.126], [1.648, 9.165, 5.676], [3.771, 7.743, 5.298], [7.476, 1.032, 5.939], [0.214, 6.064, 15.49], [8.667, 5.42, 8.352], [6.233, 8.465, 11.6], [7.008, 4.354, 15.356], [0.752, 0.896, 14.131], [5.131, 8.196, 6.085], [8.06, 4.694, 12.743], [7.151, 5.95, 8.232], [3.136, 3.356, 7.241], [7.334, 6.685, 14.083], [9.757, 3.975, 6.329], [7.37, 3.714, 9.823], [4.71, 3.02, 7.213], [4.622, 8.652, 11.805], [1.963, 4.481, 9.285], [0.182, 9.459, 6.292], [2.316, 7.725, 5.994], [6.136, 0.165, 7.961], [9.752, 8.157, 5.954], [8.655, 4.036, 7.518], [6.038, 0.501, 6.401], [2.234, 9.486, 10.833], [9.465, 2.635, 5.524], [2.427, 5.605, 10.4], [4.958, 1.707, 6.275], [1.26, 6.576, 5.575], [10.224, 6.617, 6.139], [3.672, 9.94, 11.461], [7.309, 2.725, 17.749], [6.099, 2.766, 10.061], [6.68, 6.888, 11.533], [5.891, 5.716, 7.243], [1.317, 1.88, 8.542], [0.708, 3.971, 7.046], [5.897, 10.515, 9.55], [6.22, 5.684, 14.79], [0.189, 0.71, 8.701], [9.818, 6.382, 7.711], [9.064, 2.284, 13.332], [0.458, 9.828, 7.867], [9.933, 0.17, 5.576], [6.733, 1.234, 10.184], [9.016, 1.282, 6.292], [3.385, 4.925, 11.444], [6.062, 6.858, 6.069], [-0.01, 0.241, 10.224], [9.345, 1.273, 7.913], [4.539, 5.926, 8.134], [3.182, 6.988, 9.882], [2.402, 7.455, 7.604], [9.232, 6.911, 12.122], [9.585, 5.311, 5.401], [0.631, 9.402, 10.971], [5.426, 2.996, 11.511], [4.741, 8.423, 7.655], [7.145, 9.309, 12.559], [9.701, 1.226, 14.43], [5.104, 2.772, 8.757], [7.804, 6.306, 12.576], [5.697, 9.625, 5.578], [1.774, 3.389, 8.112], [10.446, 8.116, 10.132], [5.662, 4.224, 6.643], [5.159, 5.227, 13.663], [3.788, 7.325, 8.411], [6.482, 9.045, 10.006], [3.811, 5.308, 22.953], [7.311, 10.56, 22.971], [5.56, 2.643, 21.856], [7.311, 1.528, 21.578], [0.086, 4.737, 14.464], [7.387, 10.786, 17.436], [5.562, 9.266, 23.34], [3.812, 4.055, 21.368], [7.314, 9.31, 21.385], [9.256, 5.3, 19.275], [0.281, 7.801, 17.882], [5.558, 6.455, 23.385], [5.557, 1.209, 23.392], [9.227, 2.196, 15.71], [5.577, 3.275, 19.768], [2.222, 6.859, 17.981], [3.781, 9.522, 19.194], [5.549, 7.064, 17.812], [2.112, 8.097, 19.702], [3.811, 1.527, 21.571], [8.855, 6.85, 18.083], [0.284, 4.018, 19.314], [3.81, 10.562, 22.968], [0.31, 1.529, 21.571], [0.31, 5.309, 22.958], [7.415, 4.014, 19.256], [3.813, 9.307, 21.384], [5.536, 1.348, 17.451], [7.309, 5.308, 22.956], [3.668, 10.752, 17.488], [2.06, 1.212, 23.389], [2.013, 10.603, 19.394], [2.432, 1.891, 15.843], [1.822, 5.262, 19.116], [2.062, 7.898, 21.865], [9.057, 4.016, 23.331], [9.08, 10.628, 19.355], [3.96, 2.755, 17.788], [3.728, 4.041, 19.252], [0.296, 9.429, 19.177], [9.064, 9.268, 23.341], [7.307, 9.567, 19.18], [9.058, 2.795, 19.741], [0.275, 2.791, 17.756], [7.311, 6.783, 21.573], [9.06, 2.646, 21.86], [0.028, 7.424, 14.683], [9.062, 7.899, 21.866], [2.062, 6.456, 23.386], [5.539, 10.718, 19.187], [2.288, 9.311, 15.102], [9.0, 8.142, 19.728], [2.073, 2.779, 19.674], [2.062, 4.016, 23.323], [0.306, 4.056, 21.374], [9.062, 1.211, 23.392], [2.061, 2.645, 21.854], [7.31, 4.056, 21.371], [1.046, 6.014, 11.148], [9.06, 6.456, 23.386], [0.312, 6.781, 21.572], [5.553, 8.18, 19.674], [0.311, 9.306, 21.384], [3.3, 0.448, 14.824], [0.31, 10.563, 22.967], [5.561, 7.898, 21.864], [5.559, 4.014, 23.325], [2.036, 1.514, 17.865], [0.309, 10.75, 17.498], [6.978, 5.731, 18.361], [3.812, 6.781, 21.567], [2.061, 9.268, 23.338], [6.746, 10.13, 14.451], [5.203, 0.808, 15.495], [1.629, 5.946, 16.268], [9.403, 5.806, 16.426], [8.737, 3.928, 14.57], [5.526, 6.546, 15.926], [1.995, 3.55, 14.604], [0.204, 9.218, 12.459], [4.162, 3.783, 12.805], [7.342, 8.178, 17.675], [8.468, 8.607, 9.104], [3.77, 8.17, 17.663], [8.462, 2.962, 11.404], [3.53, 0.37, 12.778], [9.114, 10.228, 14.71], [4.114, 5.738, 18.34], [0.432, 9.301, 14.407], [9.065, 1.487, 17.755]]}, "run_times": ["melt and quench of 2 cells with the learned potential PET-MAD, 64 runs (162 atoms): 2,588 to 4,811 s each on 4 vCPUs (AMD EPYC, Intel Xeon).", "r²SCAN relaxation, 127 runs (162 atoms): 123 to 1,212 s each on 16 vCPUs (AMD EPYC, Intel Xeon).", "HSE06 single point, 3 runs (162 atoms): 427 to 565 s each on 16 vCPUs (AMD EPYC)."]}